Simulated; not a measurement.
{"material": "amorphous Ti₀.₉Ba₀.₁O₁.₆₃N₀.₁₈ on 4H-SiC", "family": "amorphous insulators on GaN and silicon carbide", "design": {"channel": "4H-SiC", "host": "Ti", "guest": "Ba", "share": 0.1, "nitrogen": 0.1}, "what": "one periodic stack of amorphous Ti₀.₉Ba₀.₁O₁.₆₃N₀.₁₈ and 4H-SiC(0001), with two interfaces", "formula": "Ba4Ti32C120H24N8O68Si120", "method": "Quenched from the melt with the learned potential PET-MAD, and partly relaxed in r²SCAN with the channel's inner planes held. The barriers use this stack's line-up, HSE06 edges for the channel, and dielectric-dependent PBE0 edges for the vibrating glass. The channel is two mirrored halves, whose backs are capped with hydrogen and face each other across a gap.", "check_against_measurements": {"summary": "Barriers for holes were compared with 18 photoemission values from three groups, mostly of simple oxides on GaN. A change of insulator within one group's values was 0.63 eV off, against 1.03 eV for predicting no change, but among the metal oxides alone it was hardly better than predicting no change. Barriers for electrons failed the same check (1.6 eV off, no better than no change), and oxynitrides, the interface's own dipole and the other properties are unchecked.", "properties": {"barrier for holes": {"bar": "missed, with an error in a change of 0.63 eV, where 0.5 was allowed and predicting no change gives 1.03", "least_change_taken_as_resolved": "0.65 eV"}}, "failed": {"barrier for electrons": "an error in a change of 1.63 eV, against a bar of 0.50 and 1.60 for predicting no change"}}, "known_limit": "Against 12 measured cases on GaN and SiC, ten of this method's conduction edges were within about 0.8 eV, as often high as low. MgO's was about 3 eV too low, and that of an oxide of Al and Ti 1.5 eV too high. So a change in the barrier for electrons between insulators was no better than predicting none.", "caveats": ["By our own rule, a cell is partly crystallised if its cations' strongest Bragg peak is over half a perfect crystal's. Glassy ones have 0.15 to 0.4 of it, and some lie between.", "The hybrid's gaps of these glasses can miss those of real films by about 2 eV either way. Silica's is 9.9 eV against a measured 8.9 (Afanas'ev and Stesmans, 2000), and MgO's barriers on GaN are 2.3 eV for holes and 0.1 for electrons, against a measured 1.2 and 2.8 (Supardan and colleagues, 2019)."], "quench_ps": 13.8, "partly_crystallised": false, "strongest_bragg_peak_of_the_cations": 0.187, "barriers_ev": {"electrons": -0.512, "holes": 1.509}, "r2scan_gap_at_one_k_point_ev": 1.538, "largest_force_left_ev_angstrom": 0.052, "structure_from_learned_potential": {"lattice_angstrom": [[9.228, 5.328, 0.0], [-9.228, 5.328, 0.0], [0.0, 0.0, 45.311]], "sites_fractional": [["Si", 0.0047, 0.4996, 0.6047], ["Si", 0.1669, 0.8297, 0.6057], ["Si", 0.9996, 0.0015, 0.6037], ["Si", 0.1656, 0.3318, 0.6049], ["Si", 0.3366, 0.6684, 0.6055], ["Si", 0.3333, 0.1669, 0.6046], ["Si", 0.5072, 0.5019, 0.6064], ["Si", 0.6673, 0.8303, 0.604], ["Si", 0.5019, 0.9964, 0.6034], ["Si", 0.6652, 0.3274, 0.6049], ["Si", 0.834, 0.6668, 0.6046], ["Si", 0.8302, 0.1635, 0.6043], ["C", 0.1699, 0.6663, 0.5906], ["C", 0.3334, 0.9985, 0.5917], ["C", 0.1676, 0.167, 0.5905], ["C", 0.3364, 0.4998, 0.5927], ["C", 0.5012, 0.8306, 0.5902], ["C", 0.5015, 0.3336, 0.5915], ["C", 0.6683, 0.6657, 0.5902], ["C", 0.8318, 0.9984, 0.5901], ["C", 0.6661, 0.1647, 0.5898], ["C", 0.834, 0.4979, 0.5922], ["C", 0.002, 0.8336, 0.5915], ["C", 0.9988, 0.3307, 0.5909], ["Si", 0.1675, 0.6668, 0.5493], ["Si", 0.333, 0.9995, 0.5496], ["Si", 0.1668, 0.1669, 0.5491], ["Si", 0.3342, 0.5002, 0.5501], ["Si", 0.5, 0.8326, 0.549], ["Si", 0.5003, 0.3337, 0.5496], ["Si", 0.6667, 0.6664, 0.5491], ["Si", 0.8327, 0.9996, 0.5489], ["Si", 0.6666, 0.1664, 0.5488], ["Si", 0.8333, 0.4995, 0.5498], ["Si", 0.0003, 0.8333, 0.5495], ["Si", 0.9997, 0.3328, 0.5493], ["C", 0.1667, 0.5, 0.5355], ["C", 0.3333, 0.8333, 0.5355], ["C", 0.1667, 1.0, 0.5355], ["C", 0.3333, 0.3333, 0.5355], ["C", 0.5, 0.6667, 0.5355], ["C", 0.5, 0.1667, 0.5355], ["C", 0.6667, 0.5, 0.5355], ["C", 0.8333, 0.8333, 0.5355], ["C", 0.6667, 1.0, 0.5355], ["C", 0.8333, 0.3333, 0.5355], ["C", 0.0, 0.6667, 0.5355], ["C", 0.0, 0.1667, 0.5355], ["Si", 0.1667, 0.5, 0.4937], ["Si", 0.3333, 0.8333, 0.4937], ["Si", 0.1667, 1.0, 0.4937], ["Si", 0.3333, 0.3333, 0.4937], ["Si", 0.5, 0.6667, 0.4937], ["Si", 0.5, 0.1667, 0.4937], ["Si", 0.6667, 0.5, 0.4937], ["Si", 0.8333, 0.8333, 0.4937], ["Si", 0.6667, 1.0, 0.4937], ["Si", 0.8333, 0.3333, 0.4937], ["Si", 0.0, 0.6667, 0.4937], ["Si", 0.0, 0.1667, 0.4937], ["C", 0.1667, 0.6667, 0.4797], ["C", 0.3333, 0.0, 0.4797], ["C", 0.1667, 0.1667, 0.4797], ["C", 0.3333, 0.5, 0.4797], ["C", 0.5, 0.8333, 0.4797], ["C", 0.5, 0.3333, 0.4797], ["C", 0.6667, 0.6667, 0.4797], ["C", 0.8333, 0.0, 0.4797], ["C", 0.6667, 0.1667, 0.4797], ["C", 0.8333, 0.5, 0.4797], ["C", 0.0, 0.8333, 0.4797], ["C", 0.0, 0.3333, 0.4797], ["Si", 0.1667, 0.6667, 0.4381], ["Si", 0.3333, 0.0, 0.4381], ["Si", 0.1667, 0.1667, 0.4381], ["Si", 0.3333, 0.5, 0.4381], ["Si", 0.5, 0.8333, 0.4381], ["Si", 0.5, 0.3333, 0.4381], ["Si", 0.6667, 0.6667, 0.4381], ["Si", 0.8333, 0.0, 0.4381], ["Si", 0.6667, 0.1667, 0.4381], ["Si", 0.8333, 0.5, 0.4381], ["Si", 0.0, 0.8333, 0.4381], ["Si", 0.0, 0.3333, 0.4381], ["C", 1.0, 0.5, 0.4243], ["C", 0.1667, 0.8333, 0.4243], ["C", 0.0, 0.0, 0.4243], ["C", 0.1667, 0.3333, 0.4243], ["C", 0.3333, 0.6667, 0.4243], ["C", 0.3333, 0.1667, 0.4243], ["C", 0.5, 0.5, 0.4243], ["C", 0.6667, 0.8333, 0.4243], ["C", 0.5, 1.0, 0.4243], ["C", 0.6667, 0.3333, 0.4243], ["C", 0.8333, 0.6667, 0.4243], ["C", 0.8333, 0.1667, 0.4243], ["Si", 1.0, 0.5, 0.3825], ["Si", 0.1667, 0.8333, 0.3825], ["Si", 0.0, 0.0, 0.3825], ["Si", 0.1667, 0.3333, 0.3825], ["Si", 0.3333, 0.6667, 0.3825], ["Si", 0.3333, 0.1667, 0.3825], ["Si", 0.5, 0.5, 0.3825], ["Si", 0.6667, 0.8333, 0.3825], ["Si", 0.5, 1.0, 0.3825], ["Si", 0.6667, 0.3333, 0.3825], ["Si", 0.8333, 0.6667, 0.3825], ["Si", 0.8333, 0.1667, 0.3825], ["C", 0.1667, 0.6667, 0.3686], ["C", 0.3333, 0.0, 0.3686], ["C", 0.1667, 0.1667, 0.3686], ["C", 0.3333, 0.5, 0.3686], ["C", 0.5, 0.8333, 0.3686], ["C", 0.5, 0.3333, 0.3686], ["C", 0.6667, 0.6667, 0.3686], ["C", 0.8333, 0.0, 0.3686], ["C", 0.6667, 0.1667, 0.3686], ["C", 0.8333, 0.5, 0.3686], ["C", 0.0, 0.8333, 0.3686], ["C", 0.0, 0.3333, 0.3686], ["H", 0.1667, 0.6667, 0.345], ["H", 0.3333, 0.0, 0.345], ["H", 0.1667, 0.1667, 0.345], ["H", 0.3333, 0.5, 0.345], ["H", 0.5, 0.8333, 0.345], ["H", 0.5, 0.3333, 0.345], ["H", 0.6667, 0.6667, 0.345], ["H", 0.8333, 0.0, 0.345], ["H", 0.6667, 0.1667, 0.345], ["H", 0.8333, 0.5, 0.345], ["H", 0.0, 0.8333, 0.345], ["H", 0.0, 0.3333, 0.345], ["Si", 0.9997, 0.5052, 0.0003], ["Si", 0.1647, 0.8369, 0.0001], ["Si", 0.0005, 0.0058, 0.9997], ["Si", 0.1667, 0.3382, 0.0], ["Si", 0.3321, 0.6687, 0.0003], ["Si", 0.3324, 0.1689, 0.9998], ["Si", 0.5005, 0.5064, 0.9985], ["Si", 0.6647, 0.8334, 0.9994], ["Si", 0.5007, 0.0035, 0.0001], ["Si", 0.6699, 0.3373, 0.9994], ["Si", 0.8336, 0.67, 0.9999], ["Si", 0.8339, 0.1704, 0.0], ["C", 0.1663, 0.6702, 0.0138], ["C", 0.3332, 0.0025, 0.0137], ["C", 0.1667, 0.171, 0.0138], ["C", 0.3332, 0.5024, 0.0139], ["C", 0.4992, 0.8355, 0.0136], ["C", 0.5011, 0.3372, 0.0122], ["C", 0.6671, 0.6689, 0.0137], ["C", 0.8322, 0.0023, 0.013], ["C", 0.6678, 0.1698, 0.0137], ["C", 0.8337, 0.5036, 0.0141], ["C", 0.9987, 0.8382, 0.0139], ["C", 0.9997, 0.3374, 0.0139], ["Si", 0.1666, 0.6672, 0.0555], ["Si", 0.3333, 0.0003, 0.0554], ["Si", 0.1667, 0.1674, 0.0555], ["Si", 0.3334, 0.5002, 0.0554], ["Si", 0.4998, 0.8335, 0.0554], ["Si", 0.5003, 0.3343, 0.0548], ["Si", 0.6667, 0.6669, 0.0553], ["Si", 0.8331, 0.0001, 0.0552], ["Si", 0.667, 0.1673, 0.0555], ["Si", 0.8333, 0.5006, 0.0556], ["Si", 0.9996, 0.8343, 0.0555], ["Si", 0.9999, 0.3341, 0.0556], ["C", 0.1667, 0.5, 0.0693], ["C", 0.3333, 0.8333, 0.0693], ["C", 0.1667, 1.0, 0.0693], ["C", 0.3333, 0.3333, 0.0693], ["C", 0.5, 0.6667, 0.0693], ["C", 0.5, 0.1667, 0.0693], ["C", 0.6667, 0.5, 0.0693], ["C", 0.8333, 0.8333, 0.0693], ["C", 0.6667, 1.0, 0.0693], ["C", 0.8333, 0.3333, 0.0693], ["C", 0.0, 0.6667, 0.0693], ["C", 0.0, 0.1667, 0.0693], ["Si", 0.1667, 0.5, 0.1111], ["Si", 0.3333, 0.8333, 0.1111], ["Si", 0.1667, 1.0, 0.1111], ["Si", 0.3333, 0.3333, 0.1111], ["Si", 0.5, 0.6667, 0.1111], ["Si", 0.5, 0.1667, 0.1111], ["Si", 0.6667, 0.5, 0.1111], ["Si", 0.8333, 0.8333, 0.1111], ["Si", 0.6667, 1.0, 0.1111], ["Si", 0.8333, 0.3333, 0.1111], ["Si", 0.0, 0.6667, 0.1111], ["Si", 0.0, 0.1667, 0.1111], ["C", 0.1667, 0.6667, 0.1251], ["C", 0.3333, 0.0, 0.1251], ["C", 0.1667, 0.1667, 0.1251], ["C", 0.3333, 0.5, 0.1251], ["C", 0.5, 0.8333, 0.1251], ["C", 0.5, 0.3333, 0.1251], ["C", 0.6667, 0.6667, 0.1251], ["C", 0.8333, 0.0, 0.1251], ["C", 0.6667, 0.1667, 0.1251], ["C", 0.8333, 0.5, 0.1251], ["C", 0.0, 0.8333, 0.1251], ["C", 0.0, 0.3333, 0.1251], ["Si", 0.1667, 0.6667, 0.1667], ["Si", 0.3333, 0.0, 0.1667], ["Si", 0.1667, 0.1667, 0.1667], ["Si", 0.3333, 0.5, 0.1667], ["Si", 0.5, 0.8333, 0.1667], ["Si", 0.5, 0.3333, 0.1667], ["Si", 0.6667, 0.6667, 0.1667], ["Si", 0.8333, 0.0, 0.1667], ["Si", 0.6667, 0.1667, 0.1667], ["Si", 0.8333, 0.5, 0.1667], ["Si", 0.0, 0.8333, 0.1667], ["Si", 0.0, 0.3333, 0.1667], ["C", 1.0, 0.5, 0.1805], ["C", 0.1667, 0.8333, 0.1805], ["C", 0.0, 0.0, 0.1805], ["C", 0.1667, 0.3333, 0.1805], ["C", 0.3333, 0.6667, 0.1805], ["C", 0.3333, 0.1667, 0.1805], ["C", 0.5, 0.5, 0.1805], ["C", 0.6667, 0.8333, 0.1805], ["C", 0.5, 1.0, 0.1805], ["C", 0.6667, 0.3333, 0.1805], ["C", 0.8333, 0.6667, 0.1805], ["C", 0.8333, 0.1667, 0.1805], ["Si", 1.0, 0.5, 0.2223], ["Si", 0.1667, 0.8333, 0.2223], ["Si", 0.0, 0.0, 0.2223], ["Si", 0.1667, 0.3333, 0.2223], ["Si", 0.3333, 0.6667, 0.2223], ["Si", 0.3333, 0.1667, 0.2223], ["Si", 0.5, 0.5, 0.2223], ["Si", 0.6667, 0.8333, 0.2223], ["Si", 0.5, 1.0, 0.2223], ["Si", 0.6667, 0.3333, 0.2223], ["Si", 0.8333, 0.6667, 0.2223], ["Si", 0.8333, 0.1667, 0.2223], ["C", 0.1667, 0.6667, 0.2362], ["C", 0.3333, 0.0, 0.2362], ["C", 0.1667, 0.1667, 0.2362], ["C", 0.3333, 0.5, 0.2362], ["C", 0.5, 0.8333, 0.2362], ["C", 0.5, 0.3333, 0.2362], ["C", 0.6667, 0.6667, 0.2362], ["C", 0.8333, 0.0, 0.2362], ["C", 0.6667, 0.1667, 0.2362], ["C", 0.8333, 0.5, 0.2362], ["C", 0.0, 0.8333, 0.2362], ["C", 0.0, 0.3333, 0.2362], ["H", 0.1667, 0.6667, 0.2598], ["H", 0.3333, 0.0, 0.2598], ["H", 0.1667, 0.1667, 0.2598], ["H", 0.3333, 0.5, 0.2598], ["H", 0.5, 0.8333, 0.2598], ["H", 0.5, 0.3333, 0.2598], ["H", 0.6667, 0.6667, 0.2598], ["H", 0.8333, 0.0, 0.2598], ["H", 0.6667, 0.1667, 0.2598], ["H", 0.8333, 0.5, 0.2598], ["H", 0.0, 0.8333, 0.2598], ["H", 0.0, 0.3333, 0.2598], ["O", 0.4484, 0.072, 0.686], ["N", 0.4246, 0.401, 0.7552], ["Ti", 0.2898, 0.4519, 0.8398], ["Ti", 0.7863, 0.1319, 0.7186], ["O", 0.3906, 0.6211, 0.7422], ["Ti", 0.4111, 0.7918, 0.8446], ["O", 0.1546, 0.3413, 0.9634], ["Ti", 0.3092, 0.2204, 0.7377], ["O", 0.1221, 0.3138, 0.8604], ["O", 0.7984, 0.9651, 0.7336], ["O", 0.8754, 0.2224, 0.7515], ["Ti", 0.3897, 0.9695, 0.7249], ["N", 0.3989, 0.874, 0.8088], ["O", 0.8126, 0.1501, 0.6404], ["O", 0.9611, 0.6131, 0.6869], ["O", 0.0002, 0.5128, 0.9636], ["O", 0.987, 0.0143, 0.6392], ["O", 0.7774, 0.4178, 0.754], ["O", 0.9029, 0.0879, 0.9042], ["Ti", 0.2145, 0.6246, 0.728], ["O", 0.2501, 0.2967, 0.6946], ["N", 0.04, 0.8383, 0.91], ["O", 0.0356, 0.0021, 0.8562], ["O", 0.5811, 0.7914, 0.85], ["O", 0.1348, 0.4532, 0.7602], ["Ti", 0.6275, 0.1478, 0.6654], ["O", 0.6276, 0.8919, 0.7795], ["Ti", 0.8252, 0.48, 0.7151], ["Ti", 0.9687, 0.8204, 0.871], ["Ti", 0.6062, 0.649, 0.8665], ["O", 0.0103, 0.0292, 0.963], ["O", 0.3007, 0.8014, 0.7528], ["O", 0.8229, 0.6687, 0.6406], ["Ti", 0.9883, 0.9823, 0.7185], ["O", 0.7643, 0.2865, 0.6983], ["O", 0.915, 0.0301, 0.7927], ["O", 0.5096, 0.0138, 0.9643], ["Ti", 0.1215, 0.6584, 0.6675], ["Ti", 0.01, 0.2158, 0.7821], ["O", 0.3892, 0.6031, 0.8019], ["O", 0.3504, 0.0786, 0.7531], ["O", 0.2937, 0.7798, 0.6982], ["Ti", 0.2261, 0.8332, 0.8938], ["O", 0.6595, 0.9933, 0.6843], ["Ti", 0.9881, 0.6815, 0.9391], ["Ba", 0.4723, 0.3536, 0.9198], ["O", 0.1827, 0.0328, 0.7046], ["N", 0.3347, 0.0093, 0.916], ["Ti", 0.8452, 0.0024, 0.664], ["Ti", 0.4329, 0.7782, 0.7802], ["Ti", 0.3059, 0.4618, 0.7737], ["Ti", 0.819, 0.342, 0.9349], ["Ti", 0.5431, 0.565, 0.7296], ["O", 0.3505, 0.6874, 0.642], ["Ti", 0.5144, 0.6917, 0.9367], ["Ti", 0.3306, 0.1685, 0.6804], ["Ti", 0.7851, 0.8746, 0.7669], ["O", 0.7925, 0.6823, 0.8573], ["Ti", 0.1164, 0.3265, 0.6796], ["N", 0.9491, 0.1478, 0.694], ["Ti", 0.6872, 0.6527, 0.6672], ["O", 0.3275, 0.6573, 0.964], ["O", 0.6515, 0.8195, 0.9637], ["O", 0.1661, 0.1727, 0.9149], ["O", 0.1184, 0.1713, 0.7491], ["O", 0.61, 0.6523, 0.9072], ["O", 0.319, 0.1591, 0.9639], ["O", 0.8616, 0.8626, 0.6878], ["O", 0.3284, 0.527, 0.9169], ["O", 0.8446, 0.6675, 0.9638], ["O", 0.6735, 0.1932, 0.9134], ["Ba", 0.1432, 0.8759, 0.7944], ["O", 0.6872, 0.3407, 0.9634], ["O", 0.153, 0.5074, 0.6932], ["O", 0.5383, 0.6752, 0.6918], ["O", 0.8547, 0.4991, 0.9143], ["O", 0.5152, 0.9885, 0.6393], ["O", 0.5713, 0.0359, 0.7347], ["O", 0.3296, 0.172, 0.6403], ["O", 0.6942, 0.5507, 0.7038], ["O", 0.5031, 0.8414, 0.9181], ["O", 0.9233, 0.3113, 0.8025], ["O", 0.1047, 0.7796, 0.8575], ["O", 0.1981, 0.3202, 0.8028], ["O", 0.0234, 0.5807, 0.7366], ["Ti", 0.5126, 0.8021, 0.6673], ["Ti", 0.0616, 0.148, 0.8811], ["N", 0.6639, 0.8194, 0.6427], ["O", 0.4567, 0.2857, 0.7076], ["O", 0.6675, 0.677, 0.7559], ["O", 0.0005, 0.5985, 0.7994], ["O", 0.6513, 0.2945, 0.6409], ["Ti", 0.5147, 0.0137, 0.9246], ["Ba", 0.9793, 0.4748, 0.8591], ["Ba", 0.627, 0.1498, 0.7875], ["O", 0.9581, 0.8694, 0.7499], ["O", 0.3945, 0.9067, 0.8711], ["O", 0.154, 0.6585, 0.914], ["O", 0.538, 0.5179, 0.6423], ["N", 0.4512, 0.4705, 0.8556], ["N", 0.1424, 0.8358, 0.9627], ["Ti", 0.9953, 0.1756, 0.9392], ["O", 0.1563, 0.3297, 0.6407], ["O", 0.2581, 0.604, 0.851], ["O", 0.0272, 0.5092, 0.6402], ["Ti", 0.9582, 0.4657, 0.7735], ["Ti", 0.184, 0.5164, 0.936], ["Ti", 0.1819, 0.001, 0.9393], ["O", 0.0069, 0.3523, 0.9203], ["O", 0.4994, 0.523, 0.9628], ["O", 0.8482, 0.1804, 0.9632], ["O", 0.1597, 0.8096, 0.6416]]}, "structure_after_r2scan": {"lattice_angstrom": [[9.228, 5.328, 0.0], [-9.228, 5.328, 0.0], [0.0, 0.0, 45.311]], "sites_fractional": [["Si", 0.0056, 0.5, 0.6049], ["Si", 0.166, 0.8299, 0.6056], ["Si", 0.0011, 0.0025, 0.6035], ["Si", 0.1671, 0.3329, 0.6044], ["Si", 0.3372, 0.6697, 0.6056], ["Si", 0.3338, 0.1669, 0.605], ["Si", 0.5058, 0.5021, 0.606], ["Si", 0.6693, 0.8321, 0.6037], ["Si", 0.5027, 0.9969, 0.6039], ["Si", 0.6656, 0.3281, 0.6052], ["Si", 0.834, 0.6675, 0.6048], ["Si", 0.831, 0.165, 0.6046], ["C", 0.1701, 0.667, 0.5908], ["C", 0.3341, 0.9986, 0.5922], ["C", 0.1689, 0.1676, 0.5906], ["C", 0.3367, 0.5012, 0.5925], ["C", 0.5023, 0.8318, 0.5903], ["C", 0.5017, 0.3339, 0.5918], ["C", 0.6683, 0.6661, 0.5903], ["C", 0.8335, 0.0001, 0.5902], ["C", 0.6663, 0.1652, 0.5901], ["C", 0.8347, 0.4986, 0.5926], ["C", 0.0016, 0.8339, 0.5915], ["C", 0.9997, 0.3314, 0.591], ["Si", 0.1676, 0.6668, 0.5494], ["Si", 0.3332, 0.9995, 0.5497], ["Si", 0.1671, 0.1669, 0.5491], ["Si", 0.3342, 0.5005, 0.5499], ["Si", 0.5002, 0.8328, 0.549], ["Si", 0.5003, 0.3337, 0.5497], ["Si", 0.6667, 0.6664, 0.549], ["Si", 0.8329, 0.9999, 0.5489], ["Si", 0.6666, 0.1664, 0.549], ["Si", 0.8333, 0.4995, 0.5499], ["Si", 0.0002, 0.8332, 0.5495], ["Si", 0.9996, 0.3327, 0.5494], ["C", 0.1667, 0.5, 0.5355], ["C", 0.3333, 0.8333, 0.5355], ["C", 0.1667, 1.0, 0.5355], ["C", 0.3333, 0.3333, 0.5355], ["C", 0.5, 0.6667, 0.5355], ["C", 0.5, 0.1667, 0.5355], ["C", 0.6667, 0.5, 0.5355], ["C", 0.8333, 0.8333, 0.5355], ["C", 0.6667, 1.0, 0.5355], ["C", 0.8333, 0.3333, 0.5355], ["C", 0.0, 0.6667, 0.5355], ["C", 0.0, 0.1667, 0.5355], ["Si", 0.1667, 0.5, 0.4937], ["Si", 0.3333, 0.8333, 0.4937], ["Si", 0.1667, 1.0, 0.4937], ["Si", 0.3333, 0.3333, 0.4937], ["Si", 0.5, 0.6667, 0.4937], ["Si", 0.5, 0.1667, 0.4937], ["Si", 0.6667, 0.5, 0.4937], ["Si", 0.8333, 0.8333, 0.4937], ["Si", 0.6667, 1.0, 0.4937], ["Si", 0.8333, 0.3333, 0.4937], ["Si", 0.0, 0.6667, 0.4937], ["Si", 0.0, 0.1667, 0.4937], ["C", 0.1667, 0.6667, 0.4797], ["C", 0.3333, 0.0, 0.4797], ["C", 0.1667, 0.1667, 0.4797], ["C", 0.3333, 0.5, 0.4797], ["C", 0.5, 0.8333, 0.4797], ["C", 0.5, 0.3333, 0.4797], ["C", 0.6667, 0.6667, 0.4797], ["C", 0.8333, 0.0, 0.4797], ["C", 0.6667, 0.1667, 0.4797], ["C", 0.8333, 0.5, 0.4797], ["C", 0.0, 0.8333, 0.4797], ["C", 0.0, 0.3333, 0.4797], ["Si", 0.1667, 0.6667, 0.4381], ["Si", 0.3333, 0.0, 0.4381], ["Si", 0.1667, 0.1667, 0.4381], ["Si", 0.3333, 0.5, 0.4381], ["Si", 0.5, 0.8333, 0.4381], ["Si", 0.5, 0.3333, 0.4381], ["Si", 0.6667, 0.6667, 0.4381], ["Si", 0.8333, 0.0, 0.4381], ["Si", 0.6667, 0.1667, 0.4381], ["Si", 0.8333, 0.5, 0.4381], ["Si", 0.0, 0.8333, 0.4381], ["Si", 0.0, 0.3333, 0.4381], ["C", 1.0, 0.5, 0.4243], ["C", 0.1667, 0.8333, 0.4243], ["C", 0.0, 0.0, 0.4243], ["C", 0.1667, 0.3333, 0.4243], ["C", 0.3333, 0.6667, 0.4243], ["C", 0.3333, 0.1667, 0.4243], ["C", 0.5, 0.5, 0.4243], ["C", 0.6667, 0.8333, 0.4243], ["C", 0.5, 1.0, 0.4243], ["C", 0.6667, 0.3333, 0.4243], ["C", 0.8333, 0.6667, 0.4243], ["C", 0.8333, 0.1667, 0.4243], ["Si", 1.0, 0.5, 0.3825], ["Si", 0.1667, 0.8333, 0.3825], ["Si", 0.0, 0.0, 0.3825], ["Si", 0.1667, 0.3333, 0.3825], ["Si", 0.3333, 0.6667, 0.3825], ["Si", 0.3333, 0.1667, 0.3825], ["Si", 0.5, 0.5, 0.3825], ["Si", 0.6667, 0.8333, 0.3825], ["Si", 0.5, 1.0, 0.3825], ["Si", 0.6667, 0.3333, 0.3825], ["Si", 0.8333, 0.6667, 0.3825], ["Si", 0.8333, 0.1667, 0.3825], ["C", 0.1667, 0.6667, 0.3686], ["C", 0.3333, 0.0, 0.3686], ["C", 0.1667, 0.1667, 0.3686], ["C", 0.3333, 0.5, 0.3686], ["C", 0.5, 0.8333, 0.3686], ["C", 0.5, 0.3333, 0.3686], ["C", 0.6667, 0.6667, 0.3686], ["C", 0.8333, 0.0, 0.3686], ["C", 0.6667, 0.1667, 0.3686], ["C", 0.8333, 0.5, 0.3686], ["C", 0.0, 0.8333, 0.3686], ["C", 0.0, 0.3333, 0.3686], ["H", 0.1667, 0.6667, 0.345], ["H", 0.3333, 0.0, 0.345], ["H", 0.1667, 0.1667, 0.345], ["H", 0.3333, 0.5, 0.345], ["H", 0.5, 0.8333, 0.345], ["H", 0.5, 0.3333, 0.345], ["H", 0.6667, 0.6667, 0.345], ["H", 0.8333, 0.0, 0.345], ["H", 0.6667, 0.1667, 0.345], ["H", 0.8333, 0.5, 0.345], ["H", 0.0, 0.8333, 0.345], ["H", 0.0, 0.3333, 0.345], ["Si", 0.9982, 0.5015, 0.0007], ["Si", 0.1633, 0.8335, 0.0001], ["Si", 0.9989, 0.0022, 0.0001], ["Si", 0.1651, 0.3343, 0.0003], ["Si", 0.3306, 0.6654, 0.0004], ["Si", 0.3302, 0.1645, 0.9995], ["Si", 0.4989, 0.5031, 0.9988], ["Si", 0.6628, 0.8303, 0.9996], ["Si", 0.499, 0.0005, 0.0006], ["Si", 0.6685, 0.3342, 0.9995], ["Si", 0.8322, 0.6667, 0.0002], ["Si", 0.8322, 0.167, 0.0005], ["C", 0.1653, 0.6673, 0.0138], ["C", 0.3318, 0.9997, 0.0138], ["C", 0.1658, 0.168, 0.0138], ["C", 0.3318, 0.4996, 0.014], ["C", 0.4977, 0.8326, 0.0137], ["C", 0.4992, 0.3338, 0.0119], ["C", 0.6659, 0.6663, 0.0137], ["C", 0.8305, 0.9991, 0.0131], ["C", 0.6664, 0.1671, 0.0139], ["C", 0.8324, 0.5005, 0.0143], ["C", 0.9975, 0.8352, 0.0139], ["C", 0.9985, 0.3343, 0.014], ["Si", 0.1665, 0.6668, 0.0555], ["Si", 0.3328, 0.9997, 0.0554], ["Si", 0.1666, 0.1669, 0.0555], ["Si", 0.333, 0.4996, 0.0555], ["Si", 0.4994, 0.8329, 0.0554], ["Si", 0.4999, 0.3335, 0.0547], ["Si", 0.6665, 0.6664, 0.0553], ["Si", 0.8326, 0.9994, 0.0553], ["Si", 0.6668, 0.1669, 0.0555], ["Si", 0.833, 0.4999, 0.0556], ["Si", 0.9994, 0.8338, 0.0555], ["Si", 0.9997, 0.3336, 0.0556], ["C", 0.1667, 0.5, 0.0693], ["C", 0.3333, 0.8333, 0.0693], ["C", 0.1667, 1.0, 0.0693], ["C", 0.3333, 0.3333, 0.0693], ["C", 0.5, 0.6667, 0.0693], ["C", 0.5, 0.1667, 0.0693], ["C", 0.6667, 0.5, 0.0693], ["C", 0.8333, 0.8333, 0.0693], ["C", 0.6667, 1.0, 0.0693], ["C", 0.8333, 0.3333, 0.0693], ["C", 0.0, 0.6667, 0.0693], ["C", 0.0, 0.1667, 0.0693], ["Si", 0.1667, 0.5, 0.1111], ["Si", 0.3333, 0.8333, 0.1111], ["Si", 0.1667, 1.0, 0.1111], ["Si", 0.3333, 0.3333, 0.1111], ["Si", 0.5, 0.6667, 0.1111], ["Si", 0.5, 0.1667, 0.1111], ["Si", 0.6667, 0.5, 0.1111], ["Si", 0.8333, 0.8333, 0.1111], ["Si", 0.6667, 1.0, 0.1111], ["Si", 0.8333, 0.3333, 0.1111], ["Si", 0.0, 0.6667, 0.1111], ["Si", 0.0, 0.1667, 0.1111], ["C", 0.1667, 0.6667, 0.1251], ["C", 0.3333, 0.0, 0.1251], ["C", 0.1667, 0.1667, 0.1251], ["C", 0.3333, 0.5, 0.1251], ["C", 0.5, 0.8333, 0.1251], ["C", 0.5, 0.3333, 0.1251], ["C", 0.6667, 0.6667, 0.1251], ["C", 0.8333, 0.0, 0.1251], ["C", 0.6667, 0.1667, 0.1251], ["C", 0.8333, 0.5, 0.1251], ["C", 0.0, 0.8333, 0.1251], ["C", 0.0, 0.3333, 0.1251], ["Si", 0.1667, 0.6667, 0.1667], ["Si", 0.3333, 0.0, 0.1667], ["Si", 0.1667, 0.1667, 0.1667], ["Si", 0.3333, 0.5, 0.1667], ["Si", 0.5, 0.8333, 0.1667], ["Si", 0.5, 0.3333, 0.1667], ["Si", 0.6667, 0.6667, 0.1667], ["Si", 0.8333, 0.0, 0.1667], ["Si", 0.6667, 0.1667, 0.1667], ["Si", 0.8333, 0.5, 0.1667], ["Si", 0.0, 0.8333, 0.1667], ["Si", 0.0, 0.3333, 0.1667], ["C", 1.0, 0.5, 0.1805], ["C", 0.1667, 0.8333, 0.1805], ["C", 0.0, 0.0, 0.1805], ["C", 0.1667, 0.3333, 0.1805], ["C", 0.3333, 0.6667, 0.1805], ["C", 0.3333, 0.1667, 0.1805], ["C", 0.5, 0.5, 0.1805], ["C", 0.6667, 0.8333, 0.1805], ["C", 0.5, 1.0, 0.1805], ["C", 0.6667, 0.3333, 0.1805], ["C", 0.8333, 0.6667, 0.1805], ["C", 0.8333, 0.1667, 0.1805], ["Si", 1.0, 0.5, 0.2223], ["Si", 0.1667, 0.8333, 0.2223], ["Si", 0.0, 0.0, 0.2223], ["Si", 0.1667, 0.3333, 0.2223], ["Si", 0.3333, 0.6667, 0.2223], ["Si", 0.3333, 0.1667, 0.2223], ["Si", 0.5, 0.5, 0.2223], ["Si", 0.6667, 0.8333, 0.2223], ["Si", 0.5, 1.0, 0.2223], ["Si", 0.6667, 0.3333, 0.2223], ["Si", 0.8333, 0.6667, 0.2223], ["Si", 0.8333, 0.1667, 0.2223], ["C", 0.1667, 0.6667, 0.2362], ["C", 0.3333, 0.0, 0.2362], ["C", 0.1667, 0.1667, 0.2362], ["C", 0.3333, 0.5, 0.2362], ["C", 0.5, 0.8333, 0.2362], ["C", 0.5, 0.3333, 0.2362], ["C", 0.6667, 0.6667, 0.2362], ["C", 0.8333, 0.0, 0.2362], ["C", 0.6667, 0.1667, 0.2362], ["C", 0.8333, 0.5, 0.2362], ["C", 0.0, 0.8333, 0.2362], ["C", 0.0, 0.3333, 0.2362], ["H", 0.1667, 0.6667, 0.2598], ["H", 0.3333, 0.0, 0.2598], ["H", 0.1667, 0.1667, 0.2598], ["H", 0.3333, 0.5, 0.2598], ["H", 0.5, 0.8333, 0.2598], ["H", 0.5, 0.3333, 0.2598], ["H", 0.6667, 0.6667, 0.2598], ["H", 0.8333, 0.0, 0.2598], ["H", 0.6667, 0.1667, 0.2598], ["H", 0.8333, 0.5, 0.2598], ["H", 0.0, 0.8333, 0.2598], ["H", 0.0, 0.3333, 0.2598], ["O", 0.4557, 0.0739, 0.687], ["N", 0.4271, 0.4319, 0.753], ["Ti", 0.2693, 0.4212, 0.8421], ["Ti", 0.813, 0.1491, 0.7163], ["O", 0.3934, 0.6531, 0.7409], ["Ti", 0.4073, 0.7686, 0.8369], ["O", 0.1522, 0.3339, 0.9637], ["Ti", 0.3199, 0.2443, 0.737], ["O", 0.1025, 0.2871, 0.8613], ["O", 0.816, 0.9881, 0.7347], ["O", 0.8879, 0.2468, 0.7503], ["Ti", 0.356, 0.9651, 0.7266], ["N", 0.4051, 0.8937, 0.8059], ["O", 0.8118, 0.1514, 0.6407], ["O", 0.9476, 0.6056, 0.6857], ["O", 0.9989, 0.5069, 0.9639], ["O", 0.9919, 0.0151, 0.6392], ["O", 0.7675, 0.4237, 0.7541], ["O", 0.8933, 0.0715, 0.9058], ["Ti", 0.2054, 0.6325, 0.7281], ["O", 0.2621, 0.2994, 0.6945], ["N", 0.0326, 0.8277, 0.9109], ["O", 0.0175, 0.9742, 0.8567], ["O", 0.5737, 0.7758, 0.8495], ["O", 0.1418, 0.4761, 0.7615], ["Ti", 0.6351, 0.1536, 0.6661], ["O", 0.6528, 0.9315, 0.7821], ["Ti", 0.8155, 0.4824, 0.7147], ["Ti", 0.9547, 0.7945, 0.8725], ["Ti", 0.595, 0.6331, 0.867], ["O", 0.0063, 0.0228, 0.9634], ["O", 0.2646, 0.8036, 0.7534], ["O", 0.8205, 0.6715, 0.6408], ["Ti", 0.0032, 0.9961, 0.7211], ["O", 0.7593, 0.2883, 0.6989], ["O", 0.9394, 0.0562, 0.7932], ["O", 0.5052, 0.0092, 0.9648], ["Ti", 0.1137, 0.6588, 0.6674], ["Ti", 0.0194, 0.2376, 0.7807], ["O", 0.4173, 0.6572, 0.798], ["O", 0.3487, 0.0976, 0.7554], ["O", 0.2664, 0.783, 0.6988], ["Ti", 0.2253, 0.8171, 0.892], ["O", 0.6702, 0.0039, 0.6862], ["Ti", 0.9839, 0.6724, 0.9397], ["Ba", 0.469, 0.3467, 0.9209], ["O", 0.197, 0.0335, 0.7063], ["N", 0.3324, 0.9954, 0.9138], ["Ti", 0.8546, 0.0042, 0.6642], ["Ti", 0.4514, 0.8274, 0.7738], ["Ti", 0.3212, 0.5032, 0.774], ["Ti", 0.8161, 0.3338, 0.9352], ["Ti", 0.5535, 0.5984, 0.7294], ["O", 0.3548, 0.6928, 0.6422], ["Ti", 0.5098, 0.6849, 0.9376], ["Ti", 0.3411, 0.1671, 0.6808], ["Ti", 0.7935, 0.9005, 0.7693], ["O", 0.7767, 0.6536, 0.8596], ["Ti", 0.1348, 0.3398, 0.6789], ["N", 0.9635, 0.1671, 0.6927], ["Ti", 0.6807, 0.6538, 0.6661], ["O", 0.3253, 0.6515, 0.964], ["O", 0.6474, 0.8151, 0.9638], ["O", 0.1601, 0.1585, 0.9144], ["O", 0.1204, 0.1805, 0.7463], ["O", 0.6029, 0.6445, 0.9075], ["O", 0.3148, 0.1489, 0.9635], ["O", 0.871, 0.8782, 0.6894], ["O", 0.3236, 0.5167, 0.9171], ["O", 0.8426, 0.6621, 0.964], ["O", 0.6716, 0.1857, 0.9136], ["Ba", 0.1398, 0.8819, 0.7974], ["O", 0.6851, 0.3354, 0.9635], ["O", 0.1582, 0.5137, 0.6936], ["O", 0.5423, 0.6929, 0.6914], ["O", 0.8529, 0.4926, 0.9147], ["O", 0.5183, 0.9868, 0.6401], ["O", 0.5239, 0.9924, 0.7406], ["O", 0.3301, 0.1698, 0.6409], ["O", 0.6885, 0.5625, 0.7041], ["O", 0.4962, 0.8343, 0.918], ["O", 0.9275, 0.3227, 0.8021], ["O", 0.0883, 0.7539, 0.8582], ["O", 0.2138, 0.3468, 0.8016], ["O", 0.0081, 0.5747, 0.735], ["Ti", 0.5201, 0.818, 0.6654], ["Ti", 0.0452, 0.1201, 0.8821], ["N", 0.6713, 0.8269, 0.6429], ["O", 0.4657, 0.286, 0.7091], ["O", 0.6726, 0.705, 0.7571], ["O", 0.9872, 0.6028, 0.799], ["O", 0.651, 0.2963, 0.6413], ["Ti", 0.5123, 0.0061, 0.9254], ["Ba", 0.9707, 0.4614, 0.8586], ["Ba", 0.6169, 0.1775, 0.784], ["O", 0.969, 0.8824, 0.7516], ["O", 0.3726, 0.8606, 0.8667], ["O", 0.1514, 0.6486, 0.9141], ["O", 0.5327, 0.5201, 0.6425], ["N", 0.4405, 0.4517, 0.8568], ["N", 0.1426, 0.8298, 0.9625], ["Ti", 0.9917, 0.1666, 0.9403], ["O", 0.1641, 0.3331, 0.6403], ["O", 0.2461, 0.5796, 0.845], ["O", 0.03, 0.5076, 0.6404], ["Ti", 0.9519, 0.4735, 0.7728], ["Ti", 0.1794, 0.5072, 0.9362], ["Ti", 0.1823, 0.9897, 0.9384], ["O", 0.0025, 0.3427, 0.9206], ["O", 0.497, 0.5191, 0.9631], ["O", 0.8451, 0.1743, 0.9636], ["O", 0.1549, 0.8092, 0.6416]]}, "definitions": "The barrier for holes is the channel's valence edge less the insulator's, and that for electrons is the insulator's conduction edge less the channel's. By our own rule, the glass's valence edge passes over one filled level for every 20 anions, which in oxides usually puts it 0.2 to 0.7 eV under the highest, and with nitrogen can put it further. Its conduction edge passes over up to as many empty levels that are spread over fewer than ten atoms.", "run_times": ["r²SCAN and HSE06 on the channel's crystal (8 atoms): 8 s on 16 vCPUs (Intel Xeon).", "melt, quench and vibrations of the glass with PET-MAD, 6 runs (104 atoms): 1,143 to 1,700 s each on 4 vCPUs (Intel Xeon).", "r²SCAN relaxation of the glass in the DFT code, 6 runs (104 atoms): 230 to 716 s each on 16 vCPUs (AMD EPYC, Intel Xeon).", "levels of the glass in the DFT code, once with HSE06 and twice with dielectric-dependent PBE0, 6 runs (104 atoms): 308 to 1,973 s each on 16 vCPUs (AMD EPYC, Intel Xeon).", "melt and quench of the insulator on the channel with PET-MAD, 10 runs (280 atoms): 973 to 1,430 s each on 16 vCPUs (AMD EPYC, Intel Xeon).", "r²SCAN relaxation of the stack in the DFT code, 10 runs (376 atoms): 237 to 542 s each on 16 vCPUs (AMD EPYC, Intel Xeon)."]}